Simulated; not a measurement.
{"formula": "PuH2", "space_group": "Fm-3m", "property": "orbital make-up of the electronic states", "method": {"name": "r²SCAN, with Löwdin's projections of the states", "program": "our DFT code", "known_error": "In our tests on 61 crystals, our DFT code and VASP agreed within 0.05 eV on a centre and 1 point on a share nine times in ten, but another choice of orbitals often changes a share by 10 to 60% of itself, and typically moves a centre by 0.1 eV, or by 0.3 for an early metal's d and 0.7 for a metal's p."}, "notes": ["Our DFT code projects the states on free atoms' orbitals, made orthogonal by Löwdin's method, and our own script averages over energy, so counts and shares are approximate.", "A shell's centre is the mean energy of the middle 80% of its filled states, over all its element's atoms, and its marks are the means around their 10% and 90% points. Its count includes its share of the bonds, so a formally empty shell has one too.", "Energies are from the Fermi level, and states are counted down to −12 eV, or −17 for Pu 6d. A shell may have gaps between its marks, so its centre is a mean and needn't be a level. Weight in a distant band can pull a mark far out, and the centre too.", "In reality the 5f states of Pu are much changed by spin–orbit coupling and by correlation, which are left out, so their figures are only a rough guide.", "Densities of states are of both spins, and are converged to about 5%, except beside narrow peaks and in dips. Those at the Fermi level are averaged over about 0.1 eV, so beside a steep edge they take in its tail.", "The rest of the states lies in shells that aren't named, such as most elements' outer s, or in no orbital, as between the atoms. Most metals' empty p shells aren't projected on, so their neighbours' counts and shares take in part of that weight.", "The d shell of Pu is wide enough to take in part of the neighbours' states, so its weight in the filled states and at the Fermi level can be too high.", "The remaining notes are on the crystal's structure and ground state.", "A partly filled 5f shell has several states in r²SCAN, and a calculation can end in one that is up to 0.1 eV per atom above the lowest, with another gap and another ranking of the magnetic orders.", "DFT can miss strong correlation in the 5f bands of plutonium, so the real states at the Fermi level may be quite different.", "The ground state's two gaps alone don't show whether spin–orbit coupling has inverted the bands.", "r²SCAN can give a metal moments that are too large, or that the real one lacks, and can choose the wrong order."], "caution": "The crystal's structure or ground state is in some doubt; see the notes after the results.", "values": {"filled_shells": {"Pu 6d": {"electrons_per_atom": 2.0, "centre_eV": -3.48, "lower_mark_eV": -5.8, "upper_mark_eV": -0.7}, "Pu 5f": {"electrons_per_atom": 5.4, "centre_eV": -1.21, "lower_mark_eV": -2.2, "upper_mark_eV": -0.6}, "H 1s": {"electrons_per_atom": 1.0, "centre_eV": -4.69, "lower_mark_eV": -6.2, "upper_mark_eV": -3.6}}, "states_at_the_fermi_level_per_eV_per_atom": 0.016, "mean_states_per_eV_per_atom_in_ranges_from_the_fermi_level": {"−1.5 to 0 eV": 1.05, "−0.3 to 0 eV": 0.059, "0 to 0.3 eV": 0.31, "0 to 1.5 eV": 0.61}, "shares_at_the_fermi_level_percent": {"Pu 6d": 51, "Pu 5f": 47, "the rest": 2}, "states_at_the_fermi_level_per_eV_per_atom_of_its_element": {"Pu 6d": 0.025, "Pu 5f": 0.023, "H 1s": 0.0}}, "structure": {"cell": {"a": 5.334}, "sites": [["Pu", "4a", 0, 0, 0], ["H", "8c", 0.25, 0.25, 0.25]], "relaxed_in": "r²SCAN", "starting_structure": "a measured one from the Crystallography Open Database"}, "ground_state": {"method": "r²SCAN", "program": "our DFT code", "energy_above_hull_meV_per_atom": 0, "magnetic_order": "antiferromagnetic"}, "notes_on_the_results": {"notes": ["Within 1.5 eV of the Fermi level the density of states, per eV and atom and averaged over about 0.1 eV, is highest (2.23) at −1.30 eV. It stays above half of that from −1.58 to −1.18 eV, which reaches beyond those 1.5 eV. Within 1.5 eV of the Fermi level it is lowest (0.016) at the Fermi level.", "The remaining notes are on the crystal's structure and ground state.", "The ground state's moments on plutonium are the spins alone, without the orbital moments that spin–orbit coupling brings. The real moments on plutonium, and their order, may be quite different, or they may vanish.", "In its magnetic order, a distortion strains the crystal by up to 1.8% and shifts atoms by up to 0.05 Å, which is averaged out in the structure that is given.", "The ground state's bands, in r²SCAN, touch or overlap only slightly, and that functional can close a real gap."]}, "run_times": {"this_property": ["Our DFT code, r²SCAN single point with density of states (6 atoms, 9×9×9 k-mesh, 21×21×21 k-mesh for the density of states, spin-polarised): 13 s on 16 vCPUs (AMD EPYC)."]}}